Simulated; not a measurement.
{"material": "amorphous SiO₂/largely crystalline HfO₂ with an oxide layer of 50% Ga and 50% V", "family": "dipole layers between amorphous silica and largely crystalline hafnia", "design": {"dopant": "V", "codopant": "Ga", "share": 50}, "added_cations_1e14_per_cm2": {"Ga": 3.63, "V": 3.63}, "method": "Learned potentials made this structure. NEP89 quenched the two films, and PET-MAD relaxed them, and then, with every mass set to 25 u, melted the middle of the stack at 5000 K, held it at 3200 K for 4.5 ps, cooled it to 1400 K in 9 ps and then to 100 K, and relaxed it. r²SCAN at 500 eV (PAW, Γ point, dipole correction) then relaxed it for up to 12 steps, towards 0.12 eV/Å. Atoms tagged 0 stayed where the potentials put them, and those tagged 2 moved as one body. The undoped stacks' and crystalline oxides' values were calculated beforehand in the DFT code, with the same PAW files. A threshold shift is the vacuum step of a blank, which is the same stack with a layer of HfO₂, less this stack's.", "check_against_measurements": "This method missed its check: for six elements, differences between mean shifts were 0.32 V off, where 0.25 was allowed and predicting no change gives 0.44. That supports a large change's direction, and not its size. The other quantities are unchecked. No measured shift was compared for Ga. No measured shift was compared for V.", "limits": "There is no silicon channel, gate metal or fixed charge, and the layer was put at the interface by hand. The potentials have no explicit long-range electrostatics. PET-MAD's energies favour large dipoles more than r²SCAN's do, so it probably exaggerates differences between layers. The slab's free faces can set its gap. The melt's height is fixed by an assumed volume for each oxide, which the added thickness mostly repeats.", "note": "This is one small glass. Its step scatters from glass to glass by 0.6 to 1.2 V, depending on the layer, so only the mean of many is a prediction. A state's shares are as the DFT code divides it among the atoms, and another division would give other shares.", "zero_of_the_shifts": "The blank only adds HfO₂ to HfO₂, which should shift nothing, yet its vacuum step lies 0.26 ± 0.05 V from that of the stack with no layer, for an unknown cause. So the zero of these shifts is unsure by about that much, and those from the blank were mostly more negative than the measured ones. This layer's mean shift is negative from the blank and positive from the stack with no layer, so the calculation doesn't show which way it moves a threshold.", "threshold_shift_of_all_cells_V": {"mean": -0.063, "standard_error": 0.073, "cells": 124, "mean_from_the_stack_with_no_layer": 0.216}, "r2SCAN": {"vacuum_step_hafnia_less_silica_eV": -1.405, "slab_gap_eV": 1.844, "highest_filled_state_shares": {"O": 0.96, "Si": 0.02, "Hf": 0.01, "V": 0.01, "Ga": 0.01}, "lowest_empty_state_shares": {"O": 0.26, "Si": 0.0, "Hf": 0.01, "V": 0.72, "Ga": 0.0}, "threshold_shift_V": 0.01, "largest_force_left_eV_per_angstrom": 0.119, "dopants": {"Ga": {"effective_coordination_number": 4.55, "oxygen_bond_angstrom": 1.912, "share_of_its_oxygens_on_Si": 0.17, "share_of_its_oxygens_on_Hf": 0.72}, "V": {"effective_coordination_number": 3.8, "oxygen_bond_angstrom": 1.717, "share_of_its_oxygens_on_Si": 0.12, "share_of_its_oxygens_on_Hf": 0.62}}, "Si_O_Si_bridges": 44, "oxygens_on_one_Si": 7, "O_O_bonds": 0}, "structure_from_the_learned_potentials": {"cell_angstrom": [10.5, 10.5, 29.0], "elements": "O O Si O Si O O O O O Si Si O O O O O O O Si O O Si O O O O O Si O O O O Si O Si O Si O O Si O O O Si O O O Si O Si Si Si Si Si O O O O O O O O O Si Si Si Si O Si O Si O O O Hf O O O O O O O Hf Hf O O O O O Hf Hf O O O O O O Hf Hf O O Hf O Hf O O Hf Hf O Hf Hf O O Hf O Hf O O Hf O O O O O O Hf O Hf O O Hf O O O Hf O Hf Hf O O Hf Hf O O O O V O Ga Ga O Ga O Ga O V O O O O O V O O V O O", "tags": "111011001000011111000100110010101011101010011011010000000011000001111111212212121112222111212211112111111221122112221222212122221122111211222112111111111111111111111111", "positions_angstrom": [[2.386, 3.769, 11.838], [8.769, 6.012, 10.888], [1.199, 0.714, 9.03], [2.556, 7.418, 8.506], [1.661, 2.341, 11.669], [8.197, 3.838, 12.178], [2.048, 0.667, 7.679], [3.734, 3.728, 5.746], [1.302, 9.68, 9.568], [0.396, 8.59, 7.462], [4.088, 7.032, 8.156], [5.14, 9.681, 6.627], [4.251, 5.845, 7.068], [4.173, 9.996, 13.51], [3.938, 9.964, 11.09], [8.779, 1.986, 10.512], [0.27, 7.329, 9.776], [0.796, 6.008, 12.041], [7.866, 5.01, 7.356], [4.957, 4.532, 6.43], [5.914, 10.472, 7.828], [8.249, 10.424, 9.092], [1.022, 4.642, 8.319], [4.654, 8.32, 7.366], [8.536, 1.349, 13.026], [6.21, 9.043, 9.938], [7.579, 8.41, 7.657], [7.849, 2.363, 8.096], [9.059, 2.476, 12.001], [9.134, 9.117, 5.585], [8.071, 9.654, 14.25], [1.551, 3.405, 7.407], [7.253, 4.217, 9.709], [1.189, 8.236, 8.81], [6.511, 10.315, 12.159], [10.147, 6.816, 11.185], [5.305, 7.871, 11.94], [7.139, 3.821, 8.176], [5.552, 8.393, 18.449], [9.204, 5.132, 5.214], [2.207, 5.278, 12.338], [6.347, 9.361, 5.551], [3.873, 10.435, 5.954], [0.69, 4.563, 9.788], [5.451, 9.373, 11.348], [7.524, 7.031, 5.47], [3.486, 6.067, 11.762], [10.279, 1.284, 8.488], [2.306, 0.413, 6.096], [1.704, 1.752, 10.15], [7.704, 5.474, 5.808], [7.001, 9.549, 8.652], [0.225, 5.644, 5.601], [2.143, 3.384, 5.866], [7.676, 8.526, 6.032], [5.615, 3.677, 7.647], [6.231, 4.824, 5.401], [2.024, 1.841, 5.362], [4.805, 6.621, 9.543], [0.426, 0.1, 14.778], [0.423, 7.21, 5.145], [0.58, 5.734, 7.195], [1.295, 9.807, 5.43], [1.266, 4.502, 5.036], [0.193, 8.676, 5.87], [4.937, 6.495, 11.185], [7.598, 4.924, 11.114], [8.779, 1.426, 9.032], [6.12, 5.454, 11.527], [7.331, 0.369, 13.435], [2.525, 1.302, 12.541], [2.985, 10.233, 12.45], [9.298, 6.883, 22.129], [4.016, 10.37, 20.431], [7.549, 9.636, 23.902], [5.802, 8.347, 23.523], [5.127, 5.023, 15.333], [2.303, 4.363, 21.939], [7.083, 6.864, 16.311], [4.053, 1.953, 23.961], [0.918, 9.207, 17.064], [4.681, 1.777, 16.163], [1.484, 7.745, 14.589], [9.305, 3.104, 23.527], [0.55, 0.519, 22.428], [5.807, 4.355, 21.942], [0.554, 1.953, 23.956], [4.04, 5.466, 20.34], [7.445, 5.729, 20.249], [5.767, 0.826, 18.59], [9.3, 8.348, 23.521], [9.255, 9.523, 19.763], [4.046, 9.637, 23.897], [7.55, 7.195, 23.949], [3.519, 6.897, 16.309], [2.009, 2.398, 19.23], [9.525, 7.978, 15.442], [7.498, 3.256, 19.969], [7.55, 5.764, 22.422], [7.205, 7.064, 18.563], [5.701, 9.311, 15.99], [0.649, 5.134, 20.145], [5.754, 4.336, 19.826], [0.923, 6.04, 16.498], [2.245, 9.519, 19.763], [4.048, 7.197, 23.948], [4.051, 4.392, 23.894], [2.489, 4.263, 19.781], [10.44, 8.889, 13.734], [0.546, 9.638, 23.893], [4.049, 5.766, 22.422], [7.691, 1.753, 18.668], [4.375, 2.898, 19.877], [7.555, 1.951, 23.964], [4.051, 0.519, 22.435], [0.552, 4.394, 23.89], [3.963, 8.759, 17.208], [5.804, 9.606, 21.944], [2.301, 6.886, 22.125], [5.805, 3.101, 23.529], [2.304, 1.633, 22.14], [9.328, 0.523, 18.423], [5.8, 6.88, 22.132], [0.573, 0.271, 20.218], [2.298, 9.609, 21.939], [9.303, 4.358, 21.939], [2.304, 3.105, 23.525], [5.804, 1.63, 22.147], [5.886, 9.775, 19.869], [8.392, 8.609, 17.666], [9.301, 1.634, 22.143], [7.552, 0.516, 22.436], [2.942, 8.009, 18.779], [5.732, 5.653, 18.24], [3.309, 4.139, 17.81], [2.3, 8.349, 23.518], [0.187, 8.254, 19.291], [3.968, 1.917, 18.158], [0.55, 5.768, 22.417], [7.555, 4.392, 23.897], [9.295, 9.609, 21.942], [9.216, 4.612, 19.73], [10.191, 7.548, 17.325], [0.551, 7.198, 23.944], [0.15, 2.566, 12.224], [3.065, 10.01, 15.74], [9.048, 6.042, 18.258], [1.417, 0.027, 16.134], [6.157, 3.124, 17.655], [0.388, 1.643, 18.665], [4.407, 5.327, 16.998], [3.128, 0.02, 18.161], [4.803, 0.2, 15.027], [9.604, 3.013, 18.642], [7.613, 8.674, 15.797], [7.586, 0.444, 20.307], [6.51, 2.459, 16.023], [1.184, 1.501, 16.944], [7.46, 3.787, 15.367], [2.297, 5.261, 14.022], [6.301, 1.248, 14.385], [7.672, 1.429, 16.565], [2.067, 6.409, 15.309], [1.622, 9.378, 12.637], [7.188, 6.056, 13.788], [6.797, 5.483, 15.199], [7.532, 8.407, 20.07], [9.701, 8.044, 12.143]]}, "structure_after_r2SCAN": {"cell_angstrom": [10.5, 10.5, 29.0], "elements": "O O Si O Si O O O O O Si Si O O O O O O O Si O O Si O O O O O Si O O O O Si O Si O Si O O Si O O O Si O O O Si O Si Si Si Si Si O O O O O O O O O Si Si Si Si O Si O Si O O O Hf O O O O O O O Hf Hf O O O O O Hf Hf O O O O O O Hf Hf O O Hf O Hf O O Hf Hf O Hf Hf O O Hf O Hf O O Hf O O O O O O Hf O Hf O O Hf O O O Hf O Hf Hf O O Hf Hf O O O O V O Ga Ga O Ga O Ga O V O O O O O V O O V O O", "tags": "111011001000011111000100110010101011101010011011010000000011000001111111212212121112222111212211112111111221122112221222212122221122111211222112111111111111111111111111", "positions_angstrom": [[2.455, 3.761, 11.782], [8.816, 5.996, 10.941], [1.182, 0.702, 9.013], [2.556, 7.418, 8.506], [1.696, 2.346, 11.651], [8.213, 3.793, 12.174], [2.048, 0.667, 7.679], [3.734, 3.728, 5.746], [1.305, 9.678, 9.569], [0.396, 8.59, 7.462], [4.088, 7.032, 8.156], [5.14, 9.681, 6.627], [4.251, 5.845, 7.068], [4.27, 10.078, 13.542], [4.044, 9.987, 11.121], [8.916, 2.022, 10.475], [0.293, 7.323, 9.797], [0.853, 5.971, 12.065], [7.866, 5.01, 7.356], [4.957, 4.532, 6.43], [5.914, 10.472, 7.828], [8.219, 10.445, 9.135], [1.022, 4.642, 8.319], [4.654, 8.32, 7.366], [8.65, 1.284, 12.966], [6.242, 9.016, 9.945], [7.579, 8.41, 7.657], [7.849, 2.363, 8.096], [9.131, 2.469, 11.987], [9.134, 9.117, 5.585], [8.282, 9.595, 14.28], [1.551, 3.405, 7.407], [7.29, 4.23, 9.706], [1.189, 8.236, 8.81], [6.633, 10.216, 12.218], [10.205, 6.794, 11.215], [5.347, 7.85, 11.957], [7.139, 3.821, 8.176], [5.824, 8.292, 18.517], [9.204, 5.132, 5.214], [2.274, 5.254, 12.326], [6.347, 9.361, 5.551], [3.873, 10.435, 5.954], [0.714, 4.57, 9.792], [5.535, 9.348, 11.375], [7.524, 7.031, 5.47], [3.524, 6.07, 11.741], [10.266, 1.228, 8.416], [2.306, 0.413, 6.096], [1.654, 1.745, 10.14], [7.704, 5.474, 5.808], [7.001, 9.549, 8.652], [0.225, 5.644, 5.601], [2.143, 3.384, 5.866], [7.676, 8.526, 6.032], [5.615, 3.677, 7.647], [6.231, 4.824, 5.401], [2.024, 1.841, 5.362], [4.824, 6.626, 9.537], [0.656, 0.02, 14.867], [0.423, 7.21, 5.145], [0.58, 5.734, 7.195], [1.295, 9.807, 5.43], [1.266, 4.502, 5.036], [0.193, 8.676, 5.87], [4.975, 6.488, 11.175], [7.636, 4.91, 11.125], [8.793, 1.425, 9.014], [6.161, 5.454, 11.528], [7.499, 0.282, 13.459], [2.574, 1.313, 12.512], [3.092, 10.266, 12.468], [9.594, 6.739, 22.217], [4.307, 10.254, 20.513], [7.845, 9.492, 23.99], [6.097, 8.203, 23.61], [5.331, 4.957, 15.418], [2.599, 4.219, 22.027], [7.334, 6.766, 16.357], [4.348, 1.809, 24.049], [1.154, 9.105, 17.131], [4.925, 1.637, 16.276], [1.726, 7.702, 14.591], [9.601, 2.96, 23.615], [0.846, 0.375, 22.516], [6.102, 4.211, 22.03], [0.85, 1.809, 24.044], [4.331, 5.336, 20.426], [7.714, 5.609, 20.325], [6.055, 0.705, 18.691], [9.595, 8.204, 23.609], [9.542, 9.404, 19.851], [4.342, 9.493, 23.985], [7.846, 7.051, 24.037], [3.723, 6.792, 16.366], [2.286, 2.257, 19.336], [9.749, 7.913, 15.475], [7.786, 3.141, 20.03], [7.846, 5.62, 22.51], [7.47, 6.953, 18.629], [5.925, 9.197, 16.016], [0.932, 5.005, 20.248], [6.036, 4.219, 19.893], [1.115, 5.967, 16.46], [2.533, 9.397, 19.848], [4.344, 7.053, 24.036], [4.346, 4.248, 23.982], [2.775, 4.124, 19.886], [10.625, 8.836, 13.772], [0.842, 9.494, 23.981], [4.345, 5.622, 22.51], [7.968, 1.633, 18.747], [4.646, 2.785, 19.975], [7.85, 1.807, 24.051], [4.347, 0.375, 22.522], [0.848, 4.25, 23.978], [4.224, 8.635, 17.29], [6.1, 9.462, 22.032], [2.597, 6.742, 22.212], [6.101, 2.957, 23.617], [2.599, 1.489, 22.228], [9.626, 0.423, 18.503], [6.096, 6.735, 22.22], [0.858, 0.132, 20.316], [2.594, 9.465, 22.027], [9.599, 4.214, 22.027], [2.599, 2.961, 23.613], [6.1, 1.486, 22.235], [6.171, 9.652, 19.951], [8.636, 8.504, 17.712], [9.597, 1.49, 22.231], [7.848, 0.372, 22.524], [3.222, 7.88, 18.872], [5.986, 5.549, 18.305], [3.56, 4.02, 17.902], [2.595, 8.205, 23.606], [0.445, 8.134, 19.336], [4.236, 1.791, 18.262], [0.846, 5.624, 22.505], [7.851, 4.248, 23.985], [9.59, 9.465, 22.03], [9.502, 4.507, 19.801], [10.421, 7.452, 17.358], [0.847, 7.054, 24.032], [0.212, 2.609, 12.259], [3.304, 9.87, 15.828], [9.319, 5.945, 18.333], [1.666, -0.077, 16.202], [6.386, 2.998, 17.751], [0.671, 1.54, 18.732], [4.623, 5.233, 17.091], [3.408, -0.12, 18.25], [4.999, 0.1, 15.086], [9.901, 2.919, 18.716], [7.846, 8.59, 15.832], [7.883, 0.321, 20.383], [6.742, 2.326, 16.115], [1.5, 1.398, 17.029], [7.644, 3.672, 15.452], [2.437, 5.204, 14.006], [6.509, 1.143, 14.463], [7.924, 1.303, 16.642], [2.285, 6.348, 15.305], [1.753, 9.371, 12.648], [7.313, 5.939, 13.826], [7.0, 5.384, 15.263], [7.821, 8.281, 20.139], [9.813, 8.021, 12.2]]}, "run_times": ["melt and quench of 2 cells with the learned potential PET-MAD, 64 runs (168 atoms): 2,579 to 6,578 s each on 4 vCPUs (AMD EPYC, Intel Xeon).", "r²SCAN relaxation, 128 runs (168 atoms): 126 to 1,663 s each on 16 vCPUs (AMD EPYC, Intel Xeon).", "HSE06 single point, 4 runs (168 atoms): 616 to 1,709 s each on 16 vCPUs (AMD EPYC, Intel Xeon)."]}